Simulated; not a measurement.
{"formula": "V3Cr2Ru3", "space_group": "Immm", "property": "magnetic ground state among collinear orders", "method": {"name": "r²SCAN", "program": "dft", "known_error": "On metals of V to Ni other than oxides and halides in our tests, it told rightly whether a magnet has a net moment or is an antiferromagnet in 82 of 96, made strong magnets' net moments 14% too large on average, and gave moments to 13 of 22 that have no magnetic order. Its competing phases and elements may have used any of our builds. Put on one zero, their energies agreed within 0.13 meV per atom in nine of ten, but about one magnetic run in fifty ended in another state."}, "notes": ["The moments are spins alone, and a site's is that within a sphere whose radius is about 0.4 of its atom's shortest bond.", "A label such as V1 counts that element's sites, in the structure's order.", "r²SCAN puts the magnetic metals Cr, Fe and Co too low in energy beside many of their compounds, so one that has been made can seem unstable, most of all where that element is among its competing phases.", "Plain r²SCAN's moments in the antiferromagnetic metals that we tested were about right where the measured ones are large, but 1 to 2 μB too high where those are about 2 μB or less. Plain r²SCAN also gives moments, small or large, to many metals that have no magnetic order."], "caution": "Some of these results are doubtful; see the notes after them.", "values": {"magnetic_order": "antiferromagnetic", "kind_of_order_is_decided_in_this_method": true, "net_moment_μB_per_formula_unit": 0.0, "site_moments_μB": {"V1": [0.46, -0.46], "V2": [0.98, -0.98], "Cr": [2.29, -2.29], "Ru1": [0.24, -0.24], "Ru2": [0.2, -0.2]}, "list_of_orders": [{"order": "the ground state's order (spins opposed in all of the Cr–V2 pairs at 2.51 Å, all of the Cr–Cr pairs at 2.58 Å and none of the V2–V2 pairs at 4.35 Å)", "energy_meV_per_magnetic_atom": -161}, {"order": "spins opposed in all of the Cr–V2 pairs at 2.51 Å, all of the Cr–Cr pairs at 2.58 Å and all of the V2–V2 pairs at 4.35 Å (0.8 μB on only 2/3 of the V)", "energy_meV_per_magnetic_atom": -128}, {"order": "spins opposed in half of the Cr–Cr pairs at 2.58 Å (no moment on V and 1.2 μB on Cr)", "energy_meV_per_magnetic_atom": -2.6}, {"order": "Cr opposed to V (spins opposed in all of the Cr–V2 pairs at 2.51 Å, none of the Cr–Cr pairs at 2.58 Å and none of the V2–V2 pairs at 4.35 Å) (0.3 μB on V and 0.6 μB on Cr)", "energy_meV_per_magnetic_atom": 0}]}, "structure": {"cell": {"a": 2.971, "b": 4.214, "c": 16.983}, "sites": [["V", "2a", 0, 0, 0], ["V", "4j", 0.5, 0, 0.372], ["Cr", "4i", 0, 0, 0.2531], ["Ru", "2c", 0.5, 0.5, 0], ["Ru", "4j", 0.5, 0, 0.1212]], "relaxed_in": "r²SCAN", "starting_structure": "a calculated one from the Alexandria database"}, "ground_state": {"method": "r²SCAN", "program": "dft", "energy_above_hull_meV_per_atom": 53}, "notes_on_the_results": {"notes": ["By their coarse meshes of k-points, the list's energies can be several meV off.", "Spins are opposed in all of the Cr–V2 pairs at 2.51 Å and in all of the Cr–Cr pairs at 2.58 Å. The spins form alternating (100) layers, 1.5 Å apart.", "This is the lowest state found from 26 collinear starts. The list's distances and energies, per magnetic atom, are from rougher runs with fewer k-points, on one structure close to the final one. With the two compared states relaxed and with the full k-points, this state lies 101 meV per magnetic atom below the state without moments. The atoms that count as magnetic here are 2/3 of the V and all of the Cr.", "By our own fit to the orders' energies, the couplings compete. So a non-collinear order, which this search leaves out, may be lower."]}}